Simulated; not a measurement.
{"formula": "Ba2Mg2P3", "space_group": "C2/m", "property": "lattice thermal conductivity", "of": {"temperature_K": 600}, "method": {"name": "the phonons' Boltzmann equation with three-phonon, four-phonon and isotope scattering, and wave-like tunnelling between branches, on forces from r²SCAN+rVV10", "program": "The DFT code, phono3py 4.13 and FourPhonon 1.3, with our own scripts for the force constants", "known_error": "In our test of r²SCAN near 300 K on 7 crystals with such strongly damped phonons, it was typically a factor of 1.4 from the measured value, and mostly too low."}, "notes": ["The crystal is taken as perfectly ordered, and any mixing of its elements on one kind of site, as in a solid solution, would usually lower the conductivity, and greatly if their masses differ widely.", "The conductivity is a mean over directions, for the perfect lattice as it is at 0 K, whether or not that survives to this temperature.", "The force constants were fitted to the forces in 100 randomly displaced supercells, with Born charges found by perturbation theory with r²SCAN.", "The strongest bonds set the cubic forces' share, which says little of a loosely held atom.", "The carriers' medians are weighted by the heat that each mode carries, and that of the free path needn't be the product of the other two. These medians follow whichever modes still carry the heat, so more scattering can raise them.", "Branches are counted from the lowest at each wavevector.", "The phonons' mesh has 450 wavevectors, and a listed mode's share of the heat is that of all its equivalent wavevectors together. The modes nearest Γ also stand for the longer waves that the mesh misses, so their shares, and those of the lowest frequencies, depend on the mesh.", "Tunnelling between branches is in the conductivity, and is left out of the shares of the heat and of the medians.", "An element's sites are numbered in the order in which the structure lists them.", "Wavevectors q are in the reciprocal axes of the conventional cell."], "caution": "Some of these results are doubtful; see the notes after them.", "values": {"conductivity_W_per_m_K": 1.5, "conductivity_by_axis_W_per_m_K": {"a": 1.3, "b": 2.0, "c": 1.3}, "principal_conductivities_W_per_m_K": [1.2, 1.4, 2.0], "isotopically_pure_conductivity_W_per_m_K": 1.5, "conductivity_in_100_nm_grains_W_per_m_K": 1.2, "conductivity_by_axis_within_one_100_nm_grain_W_per_m_K": {"a": 1.0, "b": 1.6, "c": 0.97}, "frequency_below_which_heat_is_carried_in_100_nm_grains_cm-1": {"50%": 48, "90%": 188}, "percent_of_heat_by_the_lowest_three_branches_in_100_nm_grains": 66, "lattice_thermal_diffusivity_mm2_per_s": 0.99, "isochoric_heat_capacity_MJ_per_m3_K": 1.54, "heat_carriers": {"median_free_path_nm": 26, "median_speed_km_per_s": 2.6, "median_lifetime_ps": 9.8, "percent_of_heat_capacity_that_carries_half_the_heat": 0.56}, "frequency_below_which_heat_is_carried_cm-1": {"50%": 42, "90%": 164}, "percent_of_heat_by_frequency_cm-1": {"0 to 25": 14, "25 to 50": 50, "50 to 75": 16, "75 to 100": 4, "100 to 125": 2, "125 to 150": 2, "150 to 175": 3, "175 to 200": 3, "200 to 225": 1, "over 225": 4}, "percent_of_heat_by_branch": {"1": 24, "2": 23, "3": 27, "4": 3, "5": 3, "6": 1, "7 to 42": 19}, "modes_that_carry_the_most_heat": [{"branch": 3, "at": "q = (0, 1/15, 0)", "equivalent_wavevectors": 2, "frequency_cm-1": 25, "speed_km_per_s": 4.9, "lifetime_ps": 41, "percent_of_heat": 5.2}, {"branch": 3, "at": "q = (0, 0, 1/5)", "equivalent_wavevectors": 2, "frequency_cm-1": 32, "speed_km_per_s": 4.6, "lifetime_ps": 23, "percent_of_heat": 3.7}, {"branch": 1, "at": "q = (0, 1/15, 1/5)", "equivalent_wavevectors": 4, "frequency_cm-1": 23, "speed_km_per_s": 2.6, "lifetime_ps": 34, "percent_of_heat": 2.9}, {"branch": 3, "at": "q = (1/3, 1/15, −1/5)", "equivalent_wavevectors": 4, "frequency_cm-1": 43, "speed_km_per_s": 4.6, "lifetime_ps": 10, "percent_of_heat": 2.7}, {"branch": 3, "at": "q = (1/3, 0, 0)", "equivalent_wavevectors": 2, "frequency_cm-1": 41, "speed_km_per_s": 4.7, "lifetime_ps": 16, "percent_of_heat": 2.6}, {"branch": 3, "at": "q = (1/3, 0, −1/5)", "equivalent_wavevectors": 2, "frequency_cm-1": 37, "speed_km_per_s": 5.0, "lifetime_ps": 13, "percent_of_heat": 2.5}, {"branch": 3, "at": "q = (0, 1/15, 1/5)", "equivalent_wavevectors": 4, "frequency_cm-1": 41, "speed_km_per_s": 4.5, "lifetime_ps": 10.0, "percent_of_heat": 2.5}, {"branch": 3, "at": "q = (1/3, 1/15, 0)", "equivalent_wavevectors": 4, "frequency_cm-1": 46, "speed_km_per_s": 4.0, "lifetime_ps": 11, "percent_of_heat": 2.1}], "heat_capacity_weighted_anharmonic_linewidth_percent_of_frequency": 4.4, "cubic_forces_at_classical_thermal_displacements_percent_of_harmonic": 27, "four_phonon_percent_of_heat_carrying_phonons_scattering": 12, "tunnelling_percent_of_conductivity": 13}, "structure": {"cell": {"a": 16.859, "b": 4.404, "c": 12.361, "beta": 126.41}, "sites": [["Ba", "4i", 0.1146, 0, 0.4621], ["Ba", "4i", 0.2272, 0, 0.8285], ["Mg", "4i", 0.0859, 0, 0.1501], ["Mg", "4i", 0.4644, 0, 0.1821], ["P", "4i", 0.1073, 0, 0.9564], ["P", "4i", 0.3529, 0, 0.7095], ["P", "4i", 0.4385, 0, 0.3881]], "relaxed_in": "r²SCAN+rVV10", "starting_structure": "a calculated one from the Alexandria database"}, "ground_state": {"method": "r²SCAN+rVV10", "program": "dft", "energy_above_hull_meV_per_atom": 11, "magnetic_order": "none"}, "notes_on_the_results": {"notes": ["The direction of the lowest principal value lies 16° from the normal to a and b.", "The conductivity would be 14% higher without four-phonon scattering, and 2% lower in the relaxation-time approximation.", "Our own correction for the longest sound waves, which phono3py's mesh samples poorly, gives 14% of the conductivity.", "The grains' walls are taken to scatter every phonon. The conductivity in grains includes 0.20 W/(m K) of tunnelling, which was calculated again with the walls' scattering added to the modes' widths. The values by axis within one grain include tunnelling.", "Tunnelling isn't calculated again for the mean values without four-phonon scattering and with one isotope of each element, but is held at 0.20 W/(m K).", "By the fitted force constants, the lowest optical mode at Γ is 60 cm⁻¹, moving the atoms mostly along b, with 96% of its kinetic energy on Ba (53% on Ba2 and 43% on Ba1); and the lowest mode of the waves that double the cell, at q = (0, 0, 1/2), is 41 cm⁻¹, moving the atoms mostly along b, with 78% of its kinetic energy on Ba (70% on Ba2) and 12% on P. A mode can be low because its atoms are heavy, so these shares needn't show which atom is held most loosely.", "At 600 K its phonons are strongly damped. Heat then also shifts their frequencies, which is left out, and can change the value by a third or more.", "A separate calculation of its harmonic spectrum, by frozen waves, found no imaginary mode at its own wavevectors.", "The remaining notes are on the crystal's structure and ground state.", "At its size, the gap in r²SCAN+rVV10 is typically 20 to 40% too narrow, by our tests, and can be under half the real one."]}, "run_times": {"this_property": ["Drawing of randomly displaced supercells: 1 s on 4 vCPUs (AMD EPYC).", "r²SCAN+rVV10 single point, 104 runs: from 7 s (42 atoms, 8 k-points) to 50 s (70 atoms, 18 k-points) on 16 vCPUs (AMD EPYC), summing to 25 min.", "r²SCAN DFPT permittivity and Born charges with their ground state (14 atoms, 120 k-points, 540-point k-mesh for the density and further k-points of its own for the field's response): 2.5 min on 16 vCPUs (AMD EPYC).", "phono3py and FourPhonon, phonon Boltzmann transport with three-phonon scattering and randomly sampled four-phonon processes, after a fit of force constants to given forces (14 atoms, 450 three-phonon q-points): 5.8 min on 16 vCPUs (Intel Xeon).", "Together these used 8.9 vCPU-hours."]}}